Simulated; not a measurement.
{"formula": "ZrNi3Zn9", "space_group": "C2/m", "property": "relaxed structure and formation energy", "method": {"name": "r²SCAN", "program": "dft", "known_error": "On alloys and other crystals with few anions or none in our tests, it missed measured formation enthalpies by 0.05 eV per atom and volumes by 1.5% on average. Its competing phases and elements may have used any of our builds. Put on one zero, their energies agreed within 0.13 meV per atom in nine of ten, but about one magnetic run in fifty ended in another state."}, "notes": ["A learned potential took the relaxation's first steps, and DFT finished it. No distortion of lower symmetry was looked for, except any that an order of spins or orbitals brings, so the crystal may be unstable against one.", "The hull is built from a list of measured and predicted phases of these elements, in the same method. Most of those were relaxed by a learned potential and then loosely by DFT, which in a few left the potential's cell as it was.", "In our tests the cohesive energies of 22 transition metals missed by 0.4 eV per atom on average, and a compound carries its elements' errors in proportion.", "The states at the Fermi level are averaged over about 0.1 eV.", "A label such as Ni1 counts that element's sites, in the structure's order.", "The formation energy is relative to ω-Zr (lower in r²SCAN than its usual form), ferromagnetic fcc Ni and hcp Zn.", "Our list of phases has no other structure of this formula, so none was compared."], "structure": {"cell": {"a": 4.912, "b": 11.969, "c": 6.455, "beta": 111.72}, "sites": [["Zr", "2a", 0, 0, 0], ["Ni", "2c", 0, 0, 0.5], ["Ni", "4e", 0.25, 0.25, 0], ["Zn", "2d", 0, 0.5, 0.5], ["Zn", "8j", 0.1088, 0.3904, 0.2123], ["Zn", "8j", 0.1546, 0.1748, 0.3369]], "relaxed_in": "r²SCAN", "before_relaxation": {"source": "a calculated one from the Alexandria database", "space_group": "C2/m", "cell": {"a": 4.982, "b": 12.162, "c": 6.547, "beta": 111.82}, "sites": [["Zr", "2a", 0, 0, 0], ["Ni", "2c", 0, 0, 0.5], ["Ni", "4e", 0.25, 0.25, 0], ["Zn", "2d", 0, 0.5, 0.5], ["Zn", "8j", 0.1092, 0.391, 0.2111], ["Zn", "8j", 0.1548, 0.1741, 0.3354]]}}, "values": {"formation_energy_eV_per_atom": -0.256, "energy_above_hull_meV_per_atom": 5, "cohesive_energy_eV_per_atom": 2.79, "band_gap_eV": 0.0, "states_at_fermi_level_per_eV_per_atom": 0.37, "unenhanced_sommerfeld_coefficient_mJ_per_K2_per_mol_of_atoms": 0.87, "density_g_per_cm3": 8.06, "volume_Å3_per_atom": 13.56, "magnetic_order": "none", "dimensions_of_bonding": 3, "is_polar": false, "nearest_neighbours_Å": {"Ni–Zn": 2.43, "Zr–Zn": 2.91}, "neighbours": {"Zr": "14 Zn at 2.91 to 3.25 Å and 6 Ni at 3.23 Å", "Ni1": "10 Zn (2 at 2.46, 4 at 2.49 and 4 at 2.58 Å) and 2 Zr at 3.23 Å [icosahedron]", "Ni2": "8 Zn at 2.43 to 2.55 Å, 2 Ni at 2.46 Å and 2 Zr at 3.23 Å [icosahedron]", "Zn1": "2 Ni at 2.46 Å, 8 Zn (4 at 2.49 and 4 at 2.65 Å) and 2 Zr at 3.25 Å [icosahedron]", "Zn2": "3 Ni (1 at 2.43, 1 at 2.45 and 1 at 2.49 Å), 7 Zn at 2.49 to 2.82 Å and 2 Zr at 3.04 and 3.08 Å [distorted icosahedron]", "Zn3": "3 Ni (1 at 2.51, 1 at 2.55 and 1 at 2.58 Å), 9 Zn at 2.62 to 3.05 Å and 1 Zr at 2.91 Å"}, "lowest_mixture_of_other_formulas": [{"formula": "ZrNi2Zn3", "space_group": "P6/mmm", "share_of_atoms": 0.389, "formation_energy_eV_per_atom": -0.357, "structure_is_from": "Alexandria"}, {"formula": "Ni16Zn53", "space_group": "Cmce", "share_of_atoms": 0.332, "formation_energy_eV_per_atom": -0.201, "structure_is_from": "the Materials Project"}, {"formula": "ZrNi2Zn20", "space_group": "Fd-3m", "share_of_atoms": 0.28, "formation_energy_eV_per_atom": -0.199, "structure_is_from": "the Materials Project"}], "energy_above_that_mixture_meV_per_atom": 5}, "notes_on_the_results": {"notes": ["The relaxed crystal is itself among the listed phases, one from Alexandria.", "No lower state came from starting with parallel or opposed spins."]}, "run_times": {"relaxation_and_ground_state": ["The learned potential PET-OMat, first guess at the structure, which DFT may not use (13 atoms): 8 s on 4 vCPUs (Intel Xeon).", "r²SCAN single point, 5 runs (13 atoms): from 20 s to 33 s (both of those: 240 k-points, light settings) on 4 vCPUs, summing to 2.0 min.", "r²SCAN single point, 8 runs: from 12 s (13 atoms, 240 k-points, spin-polarised, light settings) to 47 s (26 atoms, 120 k-points, spin-polarised, light settings) on 16 vCPUs (AMD EPYC), summing to 3.1 min.", "r²SCAN relaxation (13 atoms, 240 k-points, 6 steps): 15 s on 16 vCPUs (AMD EPYC).", "r²SCAN single point with band energies (13 atoms, 324 k-points, bands at 368 k-points): 24 s on 16 vCPUs (AMD EPYC).", "Together these used 69 vCPU-minutes."]}}